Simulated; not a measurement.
{"material": "amorphous Ta₂O₅", "defect": "Mg in place of Ta", "method": "These results are calculated by density functional theory, in the hybrid HSE06 unless a key names another functional. The film is modelled by 6 periodic cells, with no surface, which were chosen from 8 for a low energy and a wide gap. First the learned potential PET-MAD-S 1.6 quenched them from the melt at about 70 K/ps, with springs to keep hot anions from pairing. r²SCAN then aged each by keeping whichever of over 100 local disturbances lowered it, and r²SCAN+rVV10 relaxed it to zero stress. Plain r²SCAN then relaxed its atoms once more. Each site is a random Ta atom of a cell. The film only relaxes about the defect, and isn't melted or annealed with it, so an impurity that was there during growth may be bonded otherwise. Our plane-wave PAW DFT code relaxed each charge at fixed volume and spin, first in r²SCAN (500 eV) from distorted starts and from the neighbouring charges' structures, and then in HSE06 (450 eV) from the best of those, at Γ. Spin–orbit coupling and zero-point motion are left out. Charged cells have Kumagai and Oba's correction, and vertical levels that of Gake et al., both in our own code, with the film's dielectric constants from perturbation theory in r²SCAN, at Γ in one to three of its cells.", "known_error": "In our tests, mostly on vacancies, H and main-group guests in oxides and nitrides, a site's thermodynamic level in HSE06 moved by 0.05 eV in VASP at the same structures (root mean square), by 0.2 in a cell four times as large, and by 0.2 with 60% more starts, which moved a mean of six sites by 0.1. Most hardly moved, and a few by 1 eV or more. Those starts moved HSE06's vertical levels by 0.4 eV, and formation energies in both HSE06 and r²SCAN by 0.2, apart from two sites in Si₃N₄. Where we compared them, HSE06's gaps of such cells lay from about 1.5 eV under measured ones (SiO₂ and AlN) to about 1 over (Nb₂O₅), so whether a level near an edge is in a real film's gap isn't settled.", "check_against_measurements": "In HSE06, eleven vertical levels in amorphous oxides were 0.9 eV from measured absorption, photoemission and detrapping energies (root mean square), which misses our bar of 0.6, though an absorption also has the attraction that these leave out. The error in a change was 1.2 eV, against 2.1 for predicting none. HSE06's thermodynamic levels in two silicate glasses failed against redox potentials in melts: under 80% of pairs were in order, and changes were worse than predicting none. A melt compensates each charge and these cells don't, and the errors follow the defect's charge, by about 1 eV for each unit.", "definitions": "A level is the Fermi level at which two relaxed charges are equal in energy, whatever barrier lies between them. A vertical level keeps the atoms of its first charge, and has no attraction between electron and hole. Each method's edges are its own highest filled and lowest empty levels of the same cell with nothing added. They can be tail states, and they and the film's own traps can lie on the miscoordinated atoms that a fast quench leaves. U is the level at which a charge gains an electron less that at which it loses one. It is given only at sites where every carrier is on or beside the defect, and the spin on the Mg changes in both steps with no bond between anions made or broken, so its mean needn't be the difference of the mean levels. A carrier counts as spread if under about half of it lies in a sphere of 15 atoms' volume. So small a cell can't hold a shallow, hydrogen-like state. A state with no unpaired electron is spin-restricted. Each method has its own state of each charge, which is the lowest that it found, except that one with a spread carrier has to be 0.7 eV lower to count, and one with a carrier trapped elsewhere 0.5 eV. Charges that weren't tried can be lower, as the film itself can trap further carriers. A bond is any contact within 0.45 Å of the covalent radii's sum that no third atom bridges at over 80°. Formation energies have the Fermi level at the method's own valence edge, and exchange atoms with hcp Mg and bcc Ta. They leave out what the glass itself gained, where undoing the defect shows a gain. If the Mg held all the change, its formal valence would be the charge plus 5. An atom's spin or share is that in its Voronoi cell.", "charges_tried": ["−1", "−2", "−3"], "site": "4 of 6", "place_angstrom": [1.41, 4.15, 3.03], "bonds_of_the_Ta_that_was_there_in_r2scan": "O at 1.82, O at 1.85, O at 1.91, O at 1.96, O at 2.02 Å", "the_host_cells_atoms_by_number_of_bonds_in_r2scan": {"O": {"2": 60, "3": 15}, "Ta": {"4": 1, "5": 14, "6": 14, "7": 1}}, "structure_before_relaxing_made_from_the_r2scan_host": {"lattice_angstrom": [[11.385, -0.149, 0.019], [-0.15, 11.592, -0.033], [0.018, -0.032, 11.585]], "positions_angstrom": {"O1": [10.08, 2.67, 7.03], "O2": [6.6, 0.81, 3.03], "O3": [1.36, 6.99, 7.25], "O4": [3.78, 0.42, 7.86], "O5": [0.48, 7.33, 9.8], "O6": [8.26, 4.22, 11.68], "O7": [0.49, 2.14, 9.58], "O8": [6.89, 9.37, 9.47], "O9": [7.6, 3.61, 7.08], "O10": [2.51, 10.36, 0.51], "O11": [4.69, 9.65, 7.81], "O12": [7.02, 8.35, 1.96], "O13": [11.04, 9.82, 5.12], "O14": [7.84, -1.3, 3.63], "O15": [6.18, 9.3, 5.57], "O16": [6.3, 3.47, 1.63], "O17": [4.39, 12.11, 4.33], "O18": [3.3, 6.65, 11.03], "O19": [7.62, 5.57, 5.23], "O20": [2.9, 8.93, 9.8], "O21": [3.16, 3.26, 3.51], "O22": [10.96, 4.2, 2.57], "O23": [5.86, 11.61, 6.14], "O24": [5.0, 9.76, 3.15], "O25": [5.49, 5.91, 6.39], "O26": [0.71, 3.21, 4.6], "O27": [2.99, 5.38, 8.45], "O28": [10.39, 6.23, 0.28], "O29": [1.05, 8.03, 0.74], "O30": [7.23, 1.32, 10.94], "O31": [9.91, 0.61, 10.91], "O32": [1.83, 5.92, 3.08], "O33": [3.13, 7.97, 2.15], "O34": [2.7, 1.44, 5.53], "O35": [10.83, 11.57, 8.2], "O36": [8.93, 3.02, 9.53], "O37": [5.44, 6.15, 1.56], "O38": [9.92, 4.56, 5.12], "O39": [10.57, 9.06, 7.38], "O40": [4.81, 8.71, 12.05], "O41": [4.74, -0.13, -0.85], "O42": [8.76, 2.34, 4.22], "O43": [1.4, 4.73, 10.34], "O44": [5.26, 4.44, 10.68], "O45": [5.44, 7.28, 4.06], "O46": [7.19, 8.03, 7.38], "O47": [10.53, 6.99, 5.65], "O48": [8.61, 5.39, 2.57], "O49": [8.7, 2.24, 1.59], "O50": [7.46, 10.57, 0.38], "O51": [10.63, 3.26, 0.09], "O52": [1.69, 3.47, 1.33], "O53": [5.51, 6.9, 9.08], "O54": [4.97, 2.94, 6.67], "O55": [10.93, 4.89, 8.23], "O56": [8.29, 5.77, 8.56], "O57": [1.56, 8.15, 4.63], "O58": [6.59, 11.63, 8.61], "O59": [1.82, 9.71, 7.11], "O60": [1.99, 11.42, 9.68], "O61": [3.05, 2.33, 10.8], "O62": [9.18, 7.98, 10.01], "O63": [1.12, 0.97, 0.16], "O64": [9.67, 8.7, 1.1], "O65": [7.14, 6.5, 11.04], "O66": [0.72, 9.73, 2.76], "O67": [3.63, 1.03, 1.75], "O68": [6.24, 3.42, 4.28], "O69": [1.26, 0.86, 3.19], "O70": [10.63, 0.6, 5.22], "O71": [8.32, 10.63, 6.8], "O72": [10.82, 6.96, 3.08], "O73": [11.19, 9.85, 10.6], "O74": [8.25, 7.74, 4.51], "O75": [9.77, 11.05, 2.4], "Ta76": [10.14, 10.75, 6.67], "Ta77": [4.39, 1.2, 6.33], "Ta78": [9.17, 4.08, 8.09], "Ta79": [6.02, 10.81, 4.24], "Ta80": [3.07, 0.58, 0.01], "Ta81": [7.3, 2.46, 2.95], "Ta82": [11.18, 10.98, 3.55], "Ta83": [1.27, 3.03, 11.06], "Ta84": [6.26, 4.25, 5.96], "Ta85": [4.24, 5.78, 9.75], "Ta86": [8.92, 2.14, 11.29], "Ta87": [6.42, 4.98, 0.48], "Ta88": [9.8, 4.78, 1.17], "Ta89": [3.02, 1.44, 3.56], "Ta90": [6.43, 11.18, 10.41], "Ta91": [1.08, 5.91, 8.8], "Ta92": [5.16, 7.96, 2.25], "Ta93": [10.33, 2.7, 5.2], "Ta94": [8.29, 9.75, 1.81], "Ta95": [1.19, 7.81, 2.8], "Ta96": [0.49, 8.29, 6.22], "Ta97": [10.72, 8.1, 11.14], "Ta98": [2.96, 10.22, 8.42], "Ta99": [6.54, 9.98, 7.49], "Ta100": [7.51, 7.32, 9.38], "Ta101": [2.94, 8.55, 11.71], "Ta102": [0.22, 0.26, 10.04], "Ta103": [6.63, 7.31, 5.51], "Ta104": [9.4, 6.22, 4.26], "Mg105": [1.41, 4.15, 3.03]}}, "gap_in_hse06_ev": 5.05, "gap_in_r2scan_ev": 3.94, "levels": [{"charges": "−1/−2", "above_valence_edge_in_hse06_ev": 2.48, "below_conduction_edge_in_hse06_ev": 2.58, "above_valence_edge_in_r2scan_ev": 1.78, "notes_on_hse06": ["Here the spin changes on the atoms beside the Mg, and hardly on the Mg itself."]}, {"charges": "−2/−3", "above_valence_edge_in_hse06_ev": 1.53, "below_conduction_edge_in_hse06_ev": 3.52, "above_valence_edge_in_r2scan_ev": 0.68, "notes_on_hse06": ["Here the spin changes on the atoms beside the Mg, and hardly on the Mg itself."]}, {"charges": "−1/−3", "above_valence_edge_in_hse06_ev": 2.0, "below_conduction_edge_in_hse06_ev": 3.05, "above_valence_edge_in_r2scan_ev": 1.23}], "vertical_levels": [{"from_charge": "−2", "to_charge": "−3", "above_valence_edge_in_hse06_ev": 3.45, "below_conduction_edge_in_hse06_ev": 1.6}], "states_in_hse06": [{"charge": "−1", "unpaired_electrons": 0, "carriers": "on or beside the defect", "lowest_of_the_charges_tried_at_fermi_levels": "below 2.00 eV", "formation_energy_in_r2scan_ev": 7.3, "correction_included_in_hse06_ev": 0.19, "bonds_of_the_added_Mg": "O at 1.91, O at 1.95, O at 2.02, O at 2.07, O at 2.12 Å", "new_bonds_between_anions": ["O21–O52 at 1.47 Å"], "other_minima": [{"uncorrected_energy_over_this_in_hse06_ev": 0.33, "unpaired_electrons": 0}], "unpaired_electrons_tried_in_either_method": [0, 2], "starts": {"HSE06": 2, "r²SCAN": 25}, "largest_force_ev_per_angstrom": 0.012, "relaxed_positions_of_atoms_that_moved_over_0.15_angstrom": {"O1": [10.08, 2.31, 7.22], "O2": [6.26, 0.8, 3.02], "O3": [1.5, 6.81, 7.26], "O4": [3.35, 0.44, 7.3], "O6": [8.55, 4.16, 11.84], "O7": [0.61, 2.28, 9.74], "O11": [4.66, 9.85, 7.83], "O12": [6.86, 8.42, 1.91], "O13": [11.17, 9.62, 5.19], "O14": [7.58, -1.25, 3.52], "O16": [6.47, 3.61, 1.83], "O17": [3.98, 11.99, 4.28], "O19": [7.57, 5.41, 5.06], "O21": [2.72, 3.52, 2.69], "O22": [10.14, 4.49, 3.29], "O23": [5.78, 11.73, 5.98], "O24": [4.72, 9.65, 3.22], "O26": [0.45, 2.91, 4.59], "O27": [3.1, 5.16, 8.69], "O28": [10.3, 6.38, 0.13], "O29": [0.98, 8.14, 0.61], "O30": [7.41, 1.37, 10.74], "O31": [10.07, 0.78, 10.91], "O32": [0.74, 5.68, 1.98], "O33": [2.96, 7.73, 2.1], "O34": [3.14, 2.42, 5.07], "O35": [11.03, 11.44, 8.2], "O36": [9.18, 3.17, 9.6], "O38": [9.77, 4.34, 5.81], "O39": [10.7, 8.82, 7.36], "O41": [4.84, 0.01, -0.88], "O42": [8.67, 2.21, 4.26], "O43": [1.37, 4.75, 10.6], "O44": [5.53, 4.57, 10.95], "O47": [10.59, 6.72, 5.74], "O48": [8.27, 5.78, 2.05], "O49": [8.51, 1.91, 1.59], "O51": [10.8, 3.33, 0.61], "O52": [1.66, 2.82, 1.96], "O53": [5.62, 6.78, 9.12], "O54": [5.05, 2.91, 6.93], "O55": [11.17, 4.75, 8.29], "O56": [8.47, 5.78, 8.46], "O57": [1.42, 7.62, 4.45], "O58": [6.59, 11.68, 8.47], "O59": [1.89, 9.49, 7.01], "O60": [2.13, 11.58, 9.63], "O61": [3.07, 2.48, 11.1], "O62": [9.22, 8.13, 9.76], "O64": [9.54, 8.79, 0.87], "O65": [7.37, 6.51, 10.99], "O66": [0.57, 9.47, 2.74], "O68": [6.14, 3.14, 4.49], "O69": [1.35, 0.52, 3.44], "O70": [10.55, 0.33, 5.31], "O71": [8.41, 10.48, 6.92], "O72": [10.47, 7.01, 3.11], "O74": [8.3, 7.62, 4.64], "O75": [9.68, 10.85, 2.55], "Ta76": [10.24, 10.54, 6.76], "Ta77": [4.36, 1.36, 6.11], "Ta78": [9.4, 3.98, 7.97], "Ta79": [5.77, 10.8, 4.18], "Ta81": [7.23, 2.33, 2.99], "Ta82": [11.17, 10.74, 3.61], "Ta83": [1.23, 3.04, 11.28], "Ta84": [6.3, 4.13, 6.08], "Ta85": [4.42, 5.69, 9.93], "Ta87": [6.81, 5.22, 0.79], "Ta88": [9.97, 5.09, 1.38], "Ta89": [2.84, 1.62, 3.35], "Ta90": [6.5, 11.27, 10.29], "Ta91": [1.24, 5.82, 8.93], "Ta92": [4.97, 7.94, 2.27], "Ta93": [10.2, 2.47, 5.34], "Ta95": [0.95, 7.53, 2.57], "Ta96": [0.65, 8.05, 6.18], "Ta97": [10.65, 8.14, 10.98], "Ta100": [7.61, 7.21, 9.25], "Ta104": [9.44, 5.98, 4.48], "Mg105": [0.76, 4.16, 3.19]}}, {"charge": "−2", "unpaired_electrons": 1, "carriers": "on or beside the defect", "formation_energy_in_r2scan_ev": 9.07, "correction_included_in_hse06_ev": 0.54, "bonds_of_the_added_Mg": "O at 1.91, O at 1.92, O at 1.93, O at 2.00, O at 2.34 Å", "atoms_with_most_spin": [{"atom": "O32", "spin": 0.83, "from_the_added_atom_angstrom": 1.9, "bonds": "Mg at 1.93, Ta at 1.97 Å"}, {"atom": "O72", "spin": 0.19, "from_the_added_atom_angstrom": 3.6, "bonds": "Ta at 1.85, Ta at 2.10 Å"}], "other_minima": [{"uncorrected_energy_over_this_in_hse06_ev": -0.12, "unpaired_electrons": 1, "carriers": "some trapped elsewhere in the film"}, {"uncorrected_energy_over_this_in_hse06_ev": 0.21, "unpaired_electrons": 1, "carriers": "some trapped elsewhere in the film"}], "unpaired_electrons_tried_in_either_method": [1], "starts": {"HSE06": 4, "r²SCAN": 17}, "largest_force_ev_per_angstrom": 0.031, "relaxed_positions_of_atoms_that_moved_over_0.15_angstrom": {"O1": [10.04, 2.42, 7.12], "O2": [6.71, 0.92, 3.01], "O3": [1.44, 7.01, 7.43], "O5": [0.47, 7.19, 9.93], "O6": [8.24, 4.19, 11.33], "O9": [7.56, 3.64, 6.88], "O16": [6.13, 3.27, 1.35], "O17": [4.43, 12.29, 4.27], "O19": [7.7, 5.55, 5.0], "O21": [2.88, 3.28, 3.15], "O22": [10.26, 4.81, 3.13], "O25": [5.63, 5.97, 6.24], "O26": [0.44, 3.16, 4.66], "O27": [3.01, 5.22, 8.56], "O28": [10.26, 6.08, 0.45], "O30": [7.1, 1.22, 10.9], "O31": [9.79, 0.66, 10.68], "O32": [1.51, 6.01, 3.03], "O35": [10.97, 11.46, 8.2], "O36": [8.64, 2.93, 9.17], "O38": [9.79, 4.51, 5.8], "O42": [8.75, 2.55, 4.07], "O43": [1.41, 4.66, 10.48], "O47": [10.77, 6.82, 5.74], "O48": [8.01, 4.91, 2.06], "O49": [8.77, 2.41, 1.38], "O51": [10.4, 3.28, -0.41], "O52": [0.37, 3.73, 1.4], "O54": [4.98, 3.0, 6.5], "O55": [11.01, 4.77, 8.31], "O57": [1.69, 8.18, 4.72], "O61": [2.9, 2.41, 11.27], "O63": [0.99, 0.89, 0.24], "O66": [0.87, 9.87, 2.83], "O67": [3.55, 0.85, 1.81], "O68": [6.2, 3.53, 4.05], "O69": [1.14, 0.94, 3.26], "O70": [10.47, 0.51, 5.24], "O72": [10.87, 7.22, 3.25], "O74": [8.49, 7.69, 4.52], "Ta78": [9.23, 4.08, 7.81], "Ta81": [7.32, 2.62, 2.72], "Ta83": [1.05, 3.02, 11.25], "Ta84": [6.28, 4.29, 5.75], "Ta86": [8.72, 2.25, 10.94], "Ta87": [6.62, 4.98, 0.62], "Ta88": [9.83, 4.48, 1.16], "Ta89": [2.92, 1.55, 3.51], "Ta91": [1.13, 5.79, 8.92], "Ta93": [10.21, 2.58, 5.27], "Ta96": [0.66, 8.27, 6.3], "Ta103": [6.81, 7.37, 5.41], "Ta104": [9.62, 6.06, 4.48], "Mg105": [1.07, 4.14, 3.14]}}, {"charge": "−3", "unpaired_electrons": 0, "lowest_of_the_charges_tried_at_fermi_levels": "above 2.00 eV", "formation_energy_in_r2scan_ev": 9.76, "correction_included_in_hse06_ev": 0.99, "bonds_of_the_added_Mg": "O at 1.87, O at 1.93, O at 1.94, O at 2.01, O at 2.42 Å", "other_minima": [{"uncorrected_energy_over_this_in_hse06_ev": 0.1, "unpaired_electrons": 0}], "unpaired_electrons_tried_in_either_method": [0], "starts": {"HSE06": 3, "r²SCAN": 11}, "largest_force_ev_per_angstrom": 0.019, "relaxed_positions_of_atoms_that_moved_over_0.15_angstrom": {"O1": [10.05, 2.42, 7.11], "O2": [6.71, 0.92, 3.0], "O3": [1.44, 7.0, 7.44], "O5": [0.47, 7.19, 9.92], "O6": [8.23, 4.2, 11.33], "O9": [7.54, 3.64, 6.9], "O13": [11.18, 9.82, 5.22], "O16": [6.13, 3.29, 1.36], "O17": [4.44, 12.29, 4.29], "O19": [7.67, 5.57, 5.0], "O21": [2.91, 3.24, 3.17], "O22": [10.23, 4.83, 3.14], "O25": [5.6, 5.97, 6.25], "O26": [0.45, 3.18, 4.64], "O27": [3.02, 5.23, 8.58], "O28": [10.26, 6.08, 0.46], "O31": [9.79, 0.68, 10.68], "O32": [1.65, 5.98, 2.97], "O35": [10.97, 11.47, 8.21], "O36": [8.66, 2.93, 9.14], "O38": [9.77, 4.49, 5.8], "O42": [8.75, 2.53, 4.07], "O43": [1.42, 4.66, 10.5], "O47": [10.72, 6.81, 5.8], "O48": [8.0, 4.94, 2.05], "O49": [8.76, 2.44, 1.38], "O51": [10.4, 3.28, -0.39], "O52": [0.37, 3.73, 1.43], "O54": [4.96, 3.01, 6.51], "O55": [11.02, 4.76, 8.32], "O56": [8.36, 5.77, 8.42], "O57": [1.64, 8.09, 4.74], "O61": [2.9, 2.42, 11.29], "O63": [0.99, 0.91, 0.25], "O66": [0.93, 9.8, 2.85], "O67": [3.57, 0.83, 1.81], "O68": [6.21, 3.53, 4.06], "O70": [10.49, 0.51, 5.25], "O72": [10.72, 7.3, 3.29], "O74": [8.43, 7.72, 4.56], "Ta78": [9.25, 4.1, 7.76], "Ta81": [7.32, 2.62, 2.72], "Ta83": [1.04, 3.02, 11.28], "Ta84": [6.28, 4.3, 5.76], "Ta86": [8.72, 2.29, 10.91], "Ta87": [6.61, 5.01, 0.63], "Ta88": [9.82, 4.48, 1.19], "Ta91": [1.13, 5.79, 8.93], "Ta93": [10.23, 2.55, 5.24], "Ta96": [0.65, 8.26, 6.32], "Ta103": [6.77, 7.38, 5.42], "Ta104": [9.61, 6.12, 4.47], "Mg105": [1.14, 4.19, 3.15]}}]}